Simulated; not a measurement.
{"formula": "Sr3Au4Al4", "space_group": "I-43m", "property": "relaxed structure and formation energy", "method": {"name": "r²SCAN", "program": "our DFT code", "known_error": "On alloys and other crystals with few anions or none in our tests, it missed measured formation enthalpies by 0.05 eV per atom and volumes by 1.5% on average. Its competing phases and elements may have used any of our builds. Put on one zero, their energies agreed within 0.13 meV per atom in nine of ten, but about one magnetic run in fifty ended in another state."}, "notes": ["A learned potential took the relaxation's first steps, and DFT finished it. No distortion of lower symmetry was looked for, except any that an order of spins or orbitals brings, so the crystal may be unstable against one.", "The values with spin–orbit coupling rest on a further run, with no atom moved. All the others leave it out. In our tests on six compounds, our DFT code and VASP differed by 0.01 eV per atom on average in the coupling's effect on the formation energy.", "The hull is built from a list of measured and predicted phases of these elements, in the same method. Most of those were relaxed by a learned potential and then loosely by DFT, which in a few left the potential's cell as it was.", "In our tests the cohesive energies of 22 transition metals missed by 0.4 eV per atom on average, and a compound carries its elements' errors in proportion.", "The states at the Fermi level are averaged over about 0.1 eV.", "The formation energy is relative to fcc Sr (ferromagnetic in r²SCAN, unlike the real metal; the moments lower that metal by about 8 meV per Sr atom), fcc Au and fcc Al.", "Our list of phases has no other structure of this formula, so none was compared."], "caution": "Some of these results are doubtful; see the notes after them.", "values": {"formation_energy_eV_per_atom": -0.688, "energy_above_hull_meV_per_atom": 2, "cohesive_energy_eV_per_atom": 3.73, "band_gap_eV": 0.0, "states_at_fermi_level_per_eV_per_atom": 0.76, "unenhanced_sommerfeld_coefficient_mJ_per_K2_per_mol_of_atoms": 1.78, "density_g_per_cm3": 7.46, "volume_Å3_per_atom": 23.44, "magnetic_order": "none", "formation_energy_with_spin_orbit_eV_per_atom": -0.716, "band_gap_with_spin_orbit_eV": 0.0, "states_at_fermi_level_with_spin_orbit_per_eV_per_atom": 0.59, "dimensions_of_bonding": 3, "is_polar": false, "nearest_neighbours_Å": {"Au–Al": 2.51, "Sr–Au": 3.29}, "neighbours": {"Sr": "8 Au (4 at 3.29 and 4 at 3.84 Å), 4 Al at 3.31 Å and 4 Sr at 4.01 Å", "Au": "4 Al (1 at 2.51 and 3 at 2.65 Å) and 6 Sr (3 at 3.29 and 3 at 3.84 Å)", "Al": "4 Au (1 at 2.51 and 3 at 2.65 Å), 3 Al at 2.94 Å and 3 Sr at 3.31 Å"}, "lowest_mixture_of_other_formulas": [{"formula": "SrAuAl", "space_group": "P2_13", "share_of_atoms": 0.545, "formation_energy_eV_per_atom": -0.682, "structure_is_from": "Alexandria"}, {"formula": "SrAu2Al2", "space_group": "I4/mmm", "share_of_atoms": 0.455, "formation_energy_eV_per_atom": -0.701, "structure_is_from": "OQMD"}], "energy_above_that_mixture_meV_per_atom": 2}, "structure": {"cell": {"a": 8.019}, "sites": [["Sr", "6b", 0, 0.5, 0.5], ["Au", "8c", 0.1893, 0.1893, 0.1893], ["Al", "8c", 0.3702, 0.3702, 0.3702]], "relaxed_in": "r²SCAN", "before_relaxation": {"source": "a calculated one from the Alexandria database", "space_group": "I-43m", "cell": {"a": 8.079}, "sites": [["Sr", "6b", 0, 0.5, 0.5], ["Au", "8c", 0.1898, 0.1898, 0.1898], ["Al", "8c", 0.3704, 0.3704, 0.3704]]}}, "notes_on_the_results": {"notes": ["The relaxed crystal is itself among the listed phases, one from Alexandria.", "No lower state came from starting with parallel spins.", "Spin–orbit coupling's change in the states at the Fermi level is so large that it may come from a sharp peak in the density of states, and is then unreliable."]}, "run_times": {"relaxation_and_ground_state": ["The learned potential PET-MAD, first guess at the structure, which DFT may not use (11 atoms): 14 s on 4 vCPUs (AMD EPYC).", "Our DFT code, r²SCAN single point, 5 runs (11 atoms): from 8 s (5×5×5 k-mesh, light settings) to 17 s (7×7×7 k-mesh) on 4 vCPUs (AMD EPYC), summing to 70 s.", "Our DFT code, r²SCAN relaxation (11 atoms, 6×6×6 k-mesh, 5 steps): 20 s on 4 vCPUs (AMD EPYC).", "Our DFT code, r²SCAN single point with band energies (11 atoms, 6×6×6 k-mesh, bands at 50 k-points): 29 s on 4 vCPUs (AMD EPYC).", "Our DFT code, r²SCAN single point with density of states (11 atoms, 5×5×5 k-mesh, 10×10×10 k-mesh for the density of states): 20 s on 4 vCPUs (AMD EPYC).", "Our DFT code, r²SCAN+SOC single point with density of states (11 atoms, 5×5×5 k-mesh, 10×10×10 k-mesh for the density of states): 22 s on 16 vCPUs (AMD EPYC).", "Together these used 16 vCPU-minutes."]}}